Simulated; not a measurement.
{"step": "AlH3(N(CH3)3)* → AlH3* + N(CH3)3*", "covered_by": "Cu*, 32 in the cell, or 21.9 a nm²", "face": "θ-CuAl₂(001)", "about": "Part of a network of reactions for the thermal atomic layer deposition of CuAl2 on itself. The slab was cut from the crystal at rev-vdW-DF2's lattice (a = 6.044, c = 4.870 Å), and is 7.1 Å thick, with its lowest 55% of atoms held and Al outermost. In rev-vdW-DF2 it had the lowest surface energy of 29 endings of 9 low-index faces that aren't polar, each in its smallest cell, at chemical potentials midway between those of the film's equilibria with its two neighbouring solids. In rev-vdW-DF2's tests of this slab with Cl, CO and an adatom, a finer k-mesh than the energies' moved an energy of adsorption by up to 0.07 eV (5.8%), a wider cell (where the site was the same) by 0.02 eV (1.8%), and more held layers by 0.10 eV (8.0%), where the percentages are of those energies' mean size. The film is taken to be this form of the crystal, though it may grow in another, or be amorphous.", "method": "Plane-wave PAW DFT in our DFT code. rev-vdW-DF2 made the structures and vibrations, from starts that learned potentials proposed, and r²SCAN+rVV10, optB88-vdW and RPBE are single points on those structures. optB88-vdW is close kin to rev-vdW-DF2, so their agreement shows little. RPBE has no dispersion, so it binds large fragments too weakly, to the slab and to each other. A star marks what is adsorbed. Energies are electronic, with no zero-point energy unless they say so. PET-MAD ran with D3 dispersion. The slab is Al64Cu24, with its lowest 48 atoms held, in a cell of 1.46 nm² by 27.5 Å, with a dipole correction. Its k-mesh is 3×3 for structures and 3×3 for energies, which are extrapolated from a Gaussian smearing of 0.2 eV. Each energy had a search for lower electronic states. rev-vdW-DF2's also tested for a magnet, and the other methods have spin only where it found one. In a bond or a structure the slab's atoms are marked (s) and the layer's (l), and z is from the slab's highest atom under the layer alone. Atoms count as bonded within 1.22 times the sum of their covalent radii plus 0.1 Å, and hollows of different stacking aren't told apart. Wavenumbers are with the slab held still, so by the reduced mass the stretch of a bond to one of its atoms is too low, by up to about half where that atom is much the lighter. The layer is held still too, so the stretch of a heavy atom's bond to one of its light atoms can be several times too low. The layer serves as the surface. Its atoms stay near their places in the lowest arrangement found in which all touch the slab, and none of the slab's moves by over about 1.8 Å. Each energy is taken against that layer alone. Whatever the equation names is added to the whole layer. Whether such a layer would form, or last at a process's temperature, isn't tested here. Each reactant and product is at its lowest found, in a cell of its own with the whole layer.", "the_layer_alone_in_rev-vdW-DF2": {"copies_by_their_bonds": {"Cu to 2 Al": 9, "Cu to 4 Al and 1 Cu": 8, "Cu to 1 Al": 6, "Cu to 3 Al": 5, "Cu to 7 Al and 1 Cu": 2, "Cu to 6 Al and 1 Cu": 1, "Cu to 6 Al and 2 Cu": 1}, "contacts_of_bonding_length_between_copies": {"Cu–Cu": 73}, "it_rebuilds_the_face": "It moves atoms of the slab by up to about 1.6 Å."}, "search": "The learned potential PET-MAD began 18 scans and 40 guesses with the bonds half made, and refined the lowest. Another search began from a low pose of AlH3(N(CH3)3)* that DFT had relaxed. DFT tried only the lowest few paths, and a lower one may exist. Moves between sites are taken to be faster than the step.", "known_errors": ["Against 15 barriers of small molecules on Ru, Rh, Ir and NiAl, derived from measurements (three are those of functionals that match molecular beams, one of them RPBE), the mean absolute error was 0.41 eV (46% of the mean size) in rev-vdW-DF2, 0.50 (55%) in r²SCAN+rVV10, 0.35 (39%) in optB88-vdW and 0.16 (18%) in RPBE. On average rev-vdW-DF2 put the 7 from the gas 0.56 eV (77%) too low, the 5 splittings on the surface 0.29 eV (31%) too low and the 3 recombinations 0.28 eV (22%) too high. In rev-vdW-DF2, 29 differences between them of over 0.2 eV (0.87 on average) were 58% off, and 86% had the right sign. So rev-vdW-DF2 missed our pass mark (0.2 eV and 25%, with differences under 50% off and 85% right in sign). RPBE met it. Trends between faces are barely tested. No measured case had a halogen, a precursor or a large ligand, or was on Mo or a silicide.", "In all 26 whole reactions that were checked against tabulated enthalpies (of metal halides, carbonyls and RuO₄), all four methods put the way from the gaseous precursor to the film too far uphill, by a mean 1.6 to 1.9 eV a molecule (47% to 57% of the mean size). Their spread doesn't show this error, and how it's shared among the steps is unknown.", "That check is of clean faces. Among spectators only two values were checked, water's binding among O on Ru and CO's barrier to burning among O on Rh (with 0.44 of a layer, against the measured 0.5), and the mean absolute error was 0.18 eV (20% of the mean size) in rev-vdW-DF2, 0.33 (37%) in r²SCAN+rVV10, 0.18 (21%) in optB88-vdW and 0.27 (30%) in RPBE. These are too few for a pass.", "A lower arrangement may exist. A fragment that is no step's reactant has seldom had such a start.", "Of 161 random states and tops on covered faces, a search twice as long from another seed found one lower by over 0.1 eV for 29 (18%), by 1.12 eV at most, and only a higher one for 25. It found one for 1 of the 2 that had none.", "In 14 random cases with no spin in the narrower cells, VASP's r²SCAN+rVV10 gave the saddles' heights over their two ends within 0.008 eV of this program's on average (1.0% of their mean size), and 0.04 eV at worst."], "outcome": "The top is a saddle that was converged on DFT's forces, with a negative curvature along its mode. DFT relaxations from its two sides gave the structures before and after it. Those could stop at 0.05 eV/Å, so either may be a shelf and no true minimum.", "top_above_the_reactants_eV": {"covered": {"rev-vdW-DF2": 0.76, "r²SCAN+rVV10": 0.81, "optB88-vdW": 0.72, "RPBE": 0.76, "range": "0.09 eV, 12% of their mean size (0.09 eV without RPBE)"}, "clean": {"rev-vdW-DF2": 0.82, "r²SCAN+rVV10": 0.97, "optB88-vdW": 0.81, "RPBE": 0.73}}, "top_above_the_free_molecule_eV": {"covered": {"r²SCAN+rVV10": -2.27, "optB88-vdW": -1.71, "RPBE": -0.79, "signs": "agree"}, "clean": {"rev-vdW-DF2": -0.93, "r²SCAN+rVV10": -1.03, "optB88-vdW": -0.91, "RPBE": -0.31}}, "rise_of_the_top_from_the_clean_face_eV": {"r²SCAN+rVV10": -1.24, "optB88-vdW": -0.79, "RPBE": -0.48, "signs": "agree"}, "rates": {"about": "By transition-state theory, at kT/h over the highest in free energy of the top and the two sides, with no tunnelling, diffusion or count of equivalent paths. Where two fragments meet, a constant is per site, and is to be multiplied by both coverages. The adsorbate's atoms vibrate harmonically on a rigid slab, with imaginary modes and those under 50 cm⁻¹ raised to that, which understates the entropy of what is loosely bound. They leave out the layer's own vibrations and the entropy of its arrangements. The products apart have no energy here, so no rise to them is counted.", "°C": [200, 300, 400], "forward": {"rev-vdW-DF2_zero_point_change_to_the_top_eV": -0.07, "rev-vdW-DF2_prefactor_over_the_top_at_300_°C_per_s": "1.3e+13", "log10_rate_constant_per_s": {"rev-vdW-DF2": [5.7, 7.0, 8.0], "r²SCAN+rVV10": [5.2, 6.6, 7.6], "optB88-vdW": [6.1, 7.4, 8.3], "RPBE": [5.8, 7.1, 8.0], "range": [0.9, 0.8, 0.7], "range_without_RPBE": [0.9, 0.8, 0.7]}}, "from_the_gas": {"about": "Of an ideal gas that is trapped at every collision, and then either leaves or takes this step, on 15 sites a nm².", "collisions_per_site_and_s_at_10_Pa": [8600.0, 7800.0, 7200.0], "log10_chance_per_collision": {"rev-vdW-DF2": [0.0, 0.0, 0.0], "r²SCAN+rVV10": [0.0, 0.0, 0.0], "optB88-vdW": [0.0, 0.0, 0.0], "RPBE": [0.0, 0.0, 0.0], "range": [0.0, 0.0, 0.0], "range_without_RPBE": [0.0, 0.0, 0.0]}}}, "in_rev-vdW-DF2": {"apart": {"AlH3(N(CH3)3)*": "Al to 5 Cu; H to 1 Cu (×2); H to 2 Cu"}, "along_the_path": {"before": {"eV_against_the_top_on_the_structures_mesh": -0.76, "parting_Al1–N6_Å": 2.08, "bonded": "Al to 5 Cu; H to 1 Cu (×2); H to 2 Cu"}, "top": {"eV_against_the_top_on_the_structures_mesh": 0.0, "parting_Al1–N6_Å": 3.03, "bonded": "Al to 5 Cu; H to 1 Cu (×3)"}, "after": {"eV_against_the_top_on_the_structures_mesh": -0.56, "parting_Al1–N6_Å": 3.97, "bonded": "Al to 5 Cu; N to 1 Cu; H to 1 Cu (×3)"}}, "at_the_top": {"bonds_to_the_slab_Å": {"Al1–Cu(l)": [2.46, 2.46, 2.47, 2.6, 2.64], "H15–Cu(l)": [1.67], "H16–Cu(l)": [1.66], "H17–Cu(l)": [1.71]}, "own_bonds_Å": {"C2–N6": 1.47, "N6–C7": 1.46, "N6–C11": 1.47, "Al1–H15": 1.73, "Al1–H16": 1.71, "Al1–H17": 1.83}, "bader_charge_e": 0.25, "bader_charges_e": {"Al1": 1.98, "C2": 0.3, "N6": -0.97, "C7": 0.31, "C11": 0.31}, "work_function_eV": {"the_layer_alone": 4.65, "with_it": 4.08}, "wavenumbers_cm-1": "68i 46 48 76 110 141 180 200 240 263 283 305 342 406 415 418 489 577 807 897 1009 1011 1032 1078 1079 1107 1133 1174 1234 1239 1248 1330 1361 1384 1386 1419 1421 1426 1428 1445 1450 1458 2851 2853 2860 2950 2953 2968 3007 3009 3016", "structure_Å": "Al1 0.00 0.00 3.39; C2 -1.33 0.78 6.24; H3 -1.44 -0.30 6.05; H4 -0.26 1.02 6.32; H5 -1.82 1.01 7.20; N6 -1.94 1.54 5.14; C7 -3.35 1.17 4.98; H8 -3.92 1.33 5.92; H9 -3.80 1.76 4.18; H10 -3.42 0.10 4.71; C11 -1.80 2.97 5.41; H12 -2.28 3.24 6.38; H13 -2.29 3.55 4.61; H14 -0.74 3.25 5.45; H15 -1.31 -1.06 3.80; H16 1.27 -0.71 4.30; H17 0.36 1.79 3.56; Cu(l) 1.46 1.83 2.25; Cu(l) -0.18 0.41 0.97; Cu(l) -1.62 -1.41 2.20; Cu(l) 2.07 -1.24 2.94; Cu(l) -1.18 2.15 2.41"}}, "doubts": ["Some of these results are doubtful; see the notes after them."], "notes_on_the_results": {"doubts": ["AlH3(N(CH3)3)* moves distant atoms of the slab or the layer by up to 1.3 Å, so its energy may include a change of the face itself.", "In rev-vdW-DF2 1 of 5 starts of AlH3(N(CH3)3)* didn't stay as they were. The lowest of those moved an atom of the surface by 2.0 Å, 0.20 eV below the given state, which may be short-lived.", "On PET-MAD 47 of 112 starts of AlH3(N(CH3)3)* broke up, so it may split as it lands. Its state is only the lowest that stayed whole.", "The top moves distant atoms of the slab or the layer by up to 1.12 Å, so its energy may include a change of the face itself.", "The top is taken against the reactant's rearranged layer too.", "The layer itself may not last. In rev-vdW-DF2 a structure of it in which one of the slab's atoms left its site lay 0.98 eV lower, and was set aside."]}, "run_times": ["a search for a fragment's layers with the learned potential PET-MAD (123 atoms): 3,510 s on 16 vCPUs (AMD EPYC).", "anneals by molecular dynamics, and relaxations with a learned potential, and not DFT (120 atoms): 101 s on one shared H100.", "relaxations with a learned potential, and not DFT (120 atoms): 2 s on one shared H100.", "rev-vdW-DF2 relaxation of a slab in our DFT code, 4 runs (120 atoms): 137 to 275 s each on 32 vCPUs (AMD EPYC).", "rev-vdW-DF2 single point on a slab in our DFT code, with a search for lower electronic states, 6 runs (120 to 137 atoms): 61 to 702 s each on 16 vCPUs (AMD EPYC, Intel Xeon).", "a search for a fragment's poses with the learned potential PET-MAD (137 atoms): 2,884 s on 16 vCPUs (Intel Xeon).", "a search for a step's saddles with the learned potential PET-MAD, 2 runs (137 atoms): 1,756 to 3,141 s each on 16 vCPUs (AMD EPYC).", "rev-vdW-DF2 search for a saddle and its ends in our DFT code, with the learned potential PET-MAD choosing the steps, 2 runs (137 atoms): 968 to 3,552 s each on 32 vCPUs (AMD EPYC, Intel Xeon).", "r²SCAN+rVV10 single point on a slab in our DFT code, with a search for lower electronic states, 3 runs (120 to 137 atoms): 253 to 822 s each on 16 vCPUs (AMD EPYC).", "optB88-vdW single point on a slab in our DFT code, with a search for lower electronic states, 3 runs (120 to 137 atoms): 65 to 116 s each on 16 vCPUs (AMD EPYC, Intel Xeon).", "RPBE single point on a slab in our DFT code, with a search for lower electronic states, 3 runs (120 to 137 atoms): 58 to 171 s each on 16 vCPUs (AMD EPYC, Intel Xeon).", "rev-vdW-DF2 force constants of an adsorbate by finite differences in our DFT code, 3 runs (137 atoms): 1,128 to 1,631 s each on 16 vCPUs (AMD EPYC).", "rev-vdW-DF2 relaxation of a slab in our DFT code (120 atoms): 205 s on 16 vCPUs (AMD EPYC)."]}